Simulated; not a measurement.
{"formula": "Ni2SiO4", "space_group": "Fd-3m", "property": "the elastic constants, and the bulk, shear and Young's moduli", "method": {"name": "small strains, starting from the crystal as relaxed in PBE+U (U = 6.2 eV on Ni)", "program": "our DFT code", "run_in": "PBE+U", "as_run": ["Our DFT code strained the relaxed crystal, in PBE+U."], "in_general": "The cell is strained slightly along each independent direction, its atoms are relaxed, and the elastic constants are read from the stresses, in the ground state's own method and magnetic order. The moduli are Hill's means for a dense polycrystal at 0 K. They say how a perfect crystal gives at first, and nothing of when it yields or breaks. Our DFT code, VASP or ABINIT gives the forces and stresses, and our own scripts fit the constants to them. Outside our DFT code they also relax the atoms, and they correct VASP's stress for its cutoff."}, "notes": ["Our DFT code strained the relaxed crystal, in PBE+U."], "structure": {"origin_choice": 2, "cell": {"a": 8.164}, "sites": [["Ni", "16c", 0, 0, 0], ["Si", "8b", 0.375, 0.375, 0.375], ["O", "32e", 0.2567, 0.2567, 0.2567]], "relaxed_in": "PBE+U (U = 6.2 eV on Ni)", "starting_structure": "a measured one from the Crystallography Open Database"}, "values": {"bulk_modulus_in_GPa": 195, "shear_modulus_in_GPa": 96, "Young's_modulus_in_GPa": 248}, "notes_on_the_results": {"notes": ["Elastic constants in GPa (atoms relaxed under strains of about 1%, averaged over magnetic domains): C₁₁ = 319, C₁₂ = 133, C₄₄ = 98.5.", "A polycrystal, by Hill's mean: bulk modulus 195 GPa, shear modulus 96.2 GPa, Young's modulus 248 GPa, Poisson's ratio 0.29."]}, "run_times": {"this_calculation": ["Our DFT code, PBE+U relaxation in a fixed cell for the elastic constants, 5 runs (28 atoms, 64 k-points, spin-polarised): from 15 s (3 steps) to 95 s (5 steps) on 16 vCPUs, summing to 3.6 min."]}}